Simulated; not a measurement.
{"formula": "SrYAgTeSe2", "space_group": "Cmcm", "property": "electronic permittivity and Born charges", "method": {"name": "HSE06 perturbation theory, with the ions held, on the structure from r²SCAN+rVV10", "program": "dft", "known_error": "In our tests of HSE06 on 19 crystals without moments, the electronic permittivity was typically 2% from the measured one, and at worst 35% too low."}, "notes": ["The indices and the reflectance, at normal incidence, hold well below the gap and above the vibrations, and the polarisability is by Clausius and Mossotti's relation. A single permittivity is a mean over directions, and the single index and the reflectance follow from the mean electronic permittivity. The principal indices are listed lowest first, and the birefringence is their spread.", "Tensors have x along a and y in the plane of a and b, and a Born tensor is that of the atom at its site's listed position, with a row for each direction of the field.", "The structure's stability wasn't tested in HSE06.", "The values leave out spin–orbit coupling.", "The remaining notes are on the crystal's structure and ground state.", "r²SCAN+rVV10 puts Cu's and Ag's filled d levels too high, so such a compound's gap is typically 0.6 to 1.1 eV too narrow, and can close.", "With spin–orbit coupling a gap in r²SCAN+rVV10 is usually too narrow, so it needn't be nearer the real one than the gap without."], "caution": "Some of these results are doubtful; see the notes after them.", "structure": {"cell": {"a": 4.195, "b": 14.216, "c": 11.158}, "sites": [["Ag", "4c", 0, 0.4761, 0.25], ["Sr", "4c", 0, 0.7788, 0.25], ["Y", "4a", 0, 0, 0], ["Te", "4c", 0, 0.1014, 0.25], ["Se", "8f", 0, 0.3667, 0.0613]], "relaxed_in": "r²SCAN+rVV10", "starting_structure": "a calculated one from the Open Quantum Materials Database"}, "values": {"electronic_permittivity": 6.52, "refractive_index": 2.55, "principal_refractive_indices": [2.447, 2.606, 2.607], "birefringence": 0.16, "reflectance_below_the_gap": 0.191, "electronic_polarisability_Å3_per_formula_unit": 25.7, "electronic_permittivity_tensor": [[6.79, 0, 0], [0, 5.99, 0], [0, 0, 6.8]], "born_charges_e": [{"site": "Ag", "mean": 0.52, "tensor": [[0.46, 0, 0], [0, 0.54, 0], [0, 0, 0.56]]}, {"site": "Sr", "mean": 2.84, "tensor": [[2.75, 0, 0], [0, 3.44, 0], [0, 0, 2.32]]}, {"site": "Y", "mean": 3.6, "tensor": [[4.34, 0, 0], [0, 2.27, 0.1], [0, -0.06, 4.2]]}, {"site": "Te", "mean": -2.19, "tensor": [[-1.85, 0, 0], [0, -2.05, 0], [0, 0, -2.66]]}, {"site": "Se", "mean": -2.39, "tensor": [[-2.85, 0, 0], [0, -2.1, 0.31], [0, 0.4, -2.21]]}]}, "ground_state": {"method": "r²SCAN+rVV10", "program": "dft", "energy_above_hull_meV_per_atom": 77, "magnetic_order": "none"}, "notes_on_the_results": {"notes": ["Those differ slightly, which adds to the error of any difference between the runs, and can by itself fail a check.", "The field's k-mesh was a little too coarse. So HSE06's response is corrected by two thirds of the change that r²SCAN shows from that mesh to a converged one, since HSE06's electronic permittivity changed by about that share in our tests. Uncorrected, the mean electronic permittivity is 6.38.", "Where the gap without exact exchange is narrow or closed, as it is here, HSE06's electronic permittivity can be far off."]}, "run_times": {"this_property": ["HSE06 single point (12 atoms, 24 k-points): 23 s on 16 vCPUs (Intel Xeon).", "HSE06 DFPT permittivity and Born charges with their ground state (12 atoms, 24 k-points): 11 min on 32 vCPUs (Intel Xeon).", "r²SCAN DFPT permittivity and Born charges with their ground state (12 atoms, 24 k-points): 1.8 min on 16 vCPUs (Intel Xeon).", "r²SCAN DFPT permittivity and Born charges with their ground state (12 atoms, 80 k-points, 240-point k-mesh for the density and further k-points of its own for the field's response): 1.9 min on 16 vCPUs (Intel Xeon).", "Together these used 7.1 vCPU-hours."]}}